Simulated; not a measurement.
{"formula": "Ti3MoGa2C2", "space_group": "P3m1", "property": "plasma frequency and Fermi velocity", "method": {"name": "r²SCAN", "program": "The DFT code and BoltzTraP2 26.3.1", "known_error": "In our tests on 28 metals, its plasma frequencies missed the measured ones by 13% in the median and were mostly too high, most of all in the magnets Fe and FeSn, at 1.7 and 2.6 times the measured."}, "notes": ["BoltzTraP2 interpolated the bands from 589 irreducible k-points. The sums over the Fermi surface are at 300 K, without spin–orbit coupling. The plasma frequency is Drude's, unscreened. All electrons are taken to have one mean free path λ, which isn't calculated. Correlations that make electrons heavier are left out."], "structure": {"cell": {"a": 3.053, "c": 13.294}, "sites": [["Ti", "1a", 0, 0, 0], ["Ti", "1a", 0, 0, 0.3287], ["Ti", "1b", "1/3", "2/3", 0.5016], ["Mo", "1b", "1/3", "2/3", 0.8264], ["Ga", "1a", 0, 0, 0.665], ["Ga", "1b", "1/3", "2/3", 0.1642], ["C", "1c", "2/3", "1/3", 0.4145], ["C", "1c", "2/3", "1/3", 0.9155]], "relaxed_in": "r²SCAN", "starting_structure": "a calculated one from the Open Quantum Materials Database"}, "values": {"plasma_frequency_eV": 2.41, "rms_fermi_velocity_1e5_m_per_s": 3.74, "resistivity_times_mean_free_path_1e-16_ohm_m2": 34.6, "lowest_plasma_frequency_eV": 1.47, "highest_plasma_frequency_eV": 2.77, "resistivity_times_mean_free_path_along_best_axis_1e-16_ohm_m2": 26.8, "resistivity_times_mean_free_path_along_worst_axis_1e-16_ohm_m2": 82.8}, "ground_state": {"method": "r²SCAN", "program": "dft", "energy_above_hull_meV_per_atom": 24, "magnetic_order": "none"}, "notes_on_the_results": {"notes": ["The plasma frequency is 2.77 eV in the ab plane and 1.47 along c, with a root mean square of 2.41. On their own k-mesh, these sums have 0.21 states per eV and atom at the Fermi level.", "The resistivity times λ is 26.8 × 10⁻¹⁶ Ω m² in the ab plane and 82.8 along c, with a harmonic mean of 34.6."]}, "run_times": {"this_property": ["r²SCAN single point with band energies, 2 runs (8 atoms, 441 k-points): 14 s (bands at 100 k-points) and 19 s (bands at 181 k-points) on 4 vCPUs (AMD EPYC).", "r²SCAN single point with band energies, 3 runs (8 atoms, 441 k-points): from 13 s (bands at 320 k-points) to 17 s (bands at 589 k-points) on 16 vCPUs (AMD EPYC), summing to 45 s.", "BoltzTraP2, band interpolation and Boltzmann transport, 3 runs (8 atoms, 4 bands): from 3 s (100 irreducible k-points) to 4 s (589 irreducible k-points) on 4 vCPUs (AMD EPYC), summing to 10 s.", "Together these used 15 vCPU-minutes."]}}